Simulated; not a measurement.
{"formula": "Ni2Sb", "space_group": "P4/nmm", "property": "Bader charges", "method": {"name": "r²SCAN, with Bader's analysis of the density", "program": "our DFT code", "known_error": "In our tests on over 100 crystals, our DFT code's and VASP's mean charges of an element differed by 0.01 e in the median, and by about 0.3 e at most, in perchlorates, where our DFT code's match a calculation with all the electrons."}, "notes": ["A Bader charge is not an oxidation state: in a salt it's usually smaller, and in an alloy it also counts how the atoms share the space.", "Our own script averages the atoms' charges, and gives any maximum of the density on a bond between two like atoms of a non-metal or metalloid to those atoms.", "Electrons between the atoms, as in an electride, count as an atom's unless the density has a maximum there.", "The values leave out spin–orbit coupling."], "caution": "The crystal's structure or ground state is in some doubt; see the notes after the results.", "values": {"mean_charges_e": {"Ni": -0.11, "Sb": 0.22}, "mean_basin_volumes_Å3": {"Ni": 11.8, "Sb": 19.3}}, "structure": {"origin_choice": 2, "cell": {"a": 3.768, "c": 6.041}, "sites": [["Ni", "2a", 0.75, 0.25, 0], ["Ni", "2c", 0.25, 0.25, 0.2809], ["Sb", "2c", 0.25, 0.25, 0.7025]], "relaxed_in": "r²SCAN", "starting_structure": "a calculated one from the Alexandria database"}, "ground_state": {"method": "r²SCAN", "program": "our DFT code", "energy_above_hull_meV_per_atom": 45, "magnetic_order": "antiferromagnetic", "kind_of_order_is_decided_in_this_method": false}, "notes_on_the_results": {"notes": ["The remaining notes are on the crystal's structure and ground state.", "The magnetic order is undecided, since the lowest states are too close to rank with confidence. DFT often gives a metal weak moments that the real one lacks, so this one's may not be real."]}, "run_times": {"this_property": ["Our DFT code, r²SCAN single point with Bader charges (12 atoms, 512 k-points, spin-polarised): 26 s on 16 vCPUs (AMD EPYC)."]}}